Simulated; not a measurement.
{"formula": "TaFeRuGa", "space_group": "F-43m", "property": "band gap under pressure", "method": {"name": "r²SCAN, from cells of slightly less and more volume with the shape and atoms relaxed, at 0 K", "program": "dft", "known_error": "In our tests of r²SCAN on nine mostly stiff crystals without moments, the gap's dE/d ln V was on average 1.0 eV from the measured one and its dE/dP 7 meV per GPa, though a soft crystal's error per GPa can be many times that."}, "notes": ["The slopes leave out spin–orbit coupling, which can change them.", "The remaining notes are on the crystal's structure and ground state.", "r²SCAN puts the magnetic metals Cr, Fe and Co too low in energy beside many of their compounds, so one that has been made can seem unstable, most of all where that element is among its competing phases.", "In an intermetallic compound, boride, carbide or silicide of a transition metal, the gap in r²SCAN can be too wide as well as too narrow."], "caution": "Some of these results are doubtful; see the notes after them.", "structure": {"cell": {"a": 6.025}, "sites": [["Ta", "4a", 0, 0, 0], ["Fe", "4c", 0.25, 0.25, 0.25], ["Ru", "4d", 0.75, 0.75, 0.75], ["Ga", "4b", 0.5, 0.5, 0.5]], "relaxed_in": "r²SCAN", "starting_structure": "a calculated one from the Open Quantum Materials Database"}, "values": {"gap_slope_with_pressure_meV_per_GPa": 0.7, "gap_slope_with_log_volume_eV": -0.17, "least_direct_gap_slope_with_log_volume_eV": -0.27, "hydrostatic_bulk_modulus_GPa": 250}, "ground_state": {"method": "r²SCAN", "program": "dft", "energy_above_hull_meV_per_atom": 66, "band_gap_eV": 0.28, "band_gap_with_spin_orbit_eV": 0.23, "magnetic_order": "none"}, "notes_on_the_results": {"notes": ["With 1% less and more volume (steps of 0.01 in ln V), and the shape and atoms relaxed, the pressure changes by +2.55 and −2.44 GPa, which is a bulk modulus of 250 GPa.", "The r²SCAN gap changes by +2 meV when squeezed and by −2 meV when stretched, so dE/d ln V is −0.17 eV and dE/dP is 0.7 meV per GPa.", "The least direct gap changes by +3 meV when squeezed and by −3 meV when stretched, so its dE/d ln V is −0.27 eV and its dE/dP is 1.1 meV per GPa.", "A slope of under 1 eV in the volume is within the method's error, so even its sign is unsure."]}, "run_times": {"this_property": ["r²SCAN relaxation in a fixed cell, 3 runs (4 atoms, 9×9×9 k-mesh, 1 step): 8 s each on 4 vCPUs (AMD EPYC), summing to 24 s.", "r²SCAN single point with band energies, 2 runs (4 atoms, 432 k-points, bands at 84 k-points): 8 to 9 s each on 4 vCPUs (AMD EPYC).", "Together these used 2.7 vCPU-minutes."]}}